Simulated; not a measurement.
{"formula": "BaGe2", "space_group": "P4_332", "property": "Bader charges", "method": {"name": "r²SCAN, with Bader's analysis of the density", "program": "our DFT code", "known_error": "In our tests on over 100 crystals, our DFT code's and VASP's mean charges of an element differed by 0.01 e in the median, and by about 0.3 e at most, in perchlorates, where our DFT code's match a calculation with all the electrons."}, "notes": ["A Bader charge is not an oxidation state: in a salt it's usually smaller, and in an alloy it also counts how the atoms share the space.", "Our own script averages the atoms' charges, and gives any maximum of the density on a bond between two like atoms of a non-metal or metalloid to those atoms."], "caution": "The crystal's structure or ground state is in some doubt; see the notes after the results.", "values": {"mean_charges_e": {"Ba": 1.27, "Ge": -0.63}, "mean_basin_volumes_Å3": {"Ba": 28.4, "Ge": 27.6}}, "structure": {"cell": {"a": 6.944}, "sites": [["Ba", "4a", 0.125, 0.125, 0.125], ["Ge", "8c", 0.426, 0.426, 0.426]], "relaxed_in": "r²SCAN", "starting_structure": "a calculated one from the Alexandria database"}, "ground_state": {"method": "r²SCAN", "program": "our DFT code", "energy_above_hull_meV_per_atom": 50, "magnetic_order": "none"}, "notes_on_the_results": {"notes": ["The remaining notes are on the crystal's structure and ground state.", "The crystal lies 50 meV per atom above another structure of this formula, one from the Materials Project in space group Pnma.", "In r²SCAN, a gap as narrow as this crystal's is often half the real one, or less."]}, "run_times": {"this_property": ["Our DFT code, r²SCAN single point with Bader charges (12 atoms, 108 k-points): 10 s on 4 vCPUs (AMD EPYC)."]}}